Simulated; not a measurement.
{"material": "amorphous SiO₂/largely crystalline HfO₂ with an oxide layer of 75% Sc and 25% La", "family": "dipole layers between amorphous silica and largely crystalline hafnia", "design": {"dopant": "La", "codopant": "Sc", "share": 75}, "added_cations_1e14_per_cm2": {"La": 1.81, "Sc": 5.44}, "method": "Learned potentials made this structure. NEP89 quenched the two films, and PET-MAD relaxed them, and then, with every mass set to 25 u, melted the middle of the stack at 5000 K, held it at 3200 K for 4.5 ps, cooled it to 1400 K in 9 ps and then to 100 K, and relaxed it. r²SCAN at 500 eV (PAW, Γ point, dipole correction) then relaxed it for up to 12 steps, towards 0.12 eV/Å. Atoms tagged 0 stayed where the potentials put them, and those tagged 2 moved as one body. The undoped stacks' and crystalline oxides' values were calculated beforehand in the DFT code, with the same PAW files. A threshold shift is the vacuum step of a blank, which is the same stack with a layer of HfO₂, less this stack's.", "check_against_measurements": "This method missed its check: for six elements, differences between mean shifts were 0.32 V off, where 0.25 was allowed and predicting no change gives 0.44. That supports a large change's direction, and not its size. The other quantities are unchecked. Measured with Sc alone, in other stacks: −0.05 V for a whole film of its oxide, with fixed charge taken out (Adachi et al., ECS Transactions 11(4), 157, 2007).", "limits": "There is no silicon channel, gate metal or fixed charge, and the layer was put at the interface by hand. The potentials have no explicit long-range electrostatics. PET-MAD's energies favour large dipoles more than r²SCAN's do, so it probably exaggerates differences between layers. The slab's free faces can set its gap. The melt's height is fixed by an assumed volume for each oxide, which the added thickness mostly repeats.", "note": "This is one small glass. Its step scatters from glass to glass by 0.6 to 1.2 V, depending on the layer, so only the mean of many is a prediction. A state's shares are as the DFT code divides it among the atoms, and another division would give other shares.", "zero_of_the_shifts": "The blank only adds HfO₂ to HfO₂, which should shift nothing, yet its vacuum step lies 0.26 ± 0.05 V from that of the stack with no layer, for an unknown cause. So the zero of these shifts is unsure by about that much, and those from the blank were mostly more negative than the measured ones.", "threshold_shift_of_all_cells_V": {"mean": -0.344, "standard_error": 0.061, "cells": 128, "mean_from_the_stack_with_no_layer": -0.079}, "r2SCAN": {"vacuum_step_hafnia_less_silica_eV": -0.453, "slab_gap_eV": 4.188, "highest_filled_state_shares": {"O": 0.95, "Si": 0.0, "Hf": 0.05, "Sc": 0.0, "La": 0.0}, "lowest_empty_state_shares": {"O": 0.25, "Si": 0.0, "Hf": 0.05, "Sc": 0.67, "La": 0.03}, "threshold_shift_V": -0.321, "largest_force_left_eV_per_angstrom": 0.119, "dopants": {"La": {"effective_coordination_number": 6.08, "oxygen_bond_angstrom": 2.444, "share_of_its_oxygens_on_Si": 0.0, "share_of_its_oxygens_on_Hf": 0.93}, "Sc": {"effective_coordination_number": 4.8, "oxygen_bond_angstrom": 2.075, "share_of_its_oxygens_on_Si": 0.23, "share_of_its_oxygens_on_Hf": 0.88}}, "Si_O_Si_bridges": 44, "oxygens_on_one_Si": 8, "O_O_bonds": 0}, "structure_from_the_learned_potentials": {"cell_angstrom": [10.5, 10.5, 29.0], "elements": "O O O O O O Si O O O O Si O Si O O O O O O Si Si O O O Si O O Si Si O O Si O O O Si Si O O O Si O Si O Si O O O O O Si Si Si O O Si Si O Si O Si O Si O O O Si O O O Si O O O Hf O O O Hf Hf Hf O O O Hf Hf O O O O O O O O O O O Hf O O Hf O Hf O Hf O O Hf Hf O O Hf O O Hf Hf Hf O O O O O Hf Hf Hf O O O O O O Hf O O O Hf Hf O O Hf Hf O O O Sc Sc Sc O O O O O La O O Sc O O La O Sc Sc O", "tags": "10001101011011010100010001101011110100110100101110011000110110110010001012112222121121221212222111111221211221212112211222212111121221121112221211111111111111111111", "positions_angstrom": [[1.875, 4.328, 14.332], [0.661, 9.747, 8.193], [6.392, 0.08, 5.928], [7.056, 6.276, 7.818], [9.302, 1.376, 11.939], [6.647, 4.379, 9.71], [3.548, 4.322, 8.44], [1.086, 0.441, 12.644], [1.014, 5.761, 5.57], [1.712, 9.317, 10.637], [3.336, 9.418, 12.661], [2.032, 4.522, 5.869], [4.317, 7.101, 11.595], [6.56, 9.279, 9.97], [0.21, 8.219, 6.075], [8.667, 2.086, 9.487], [8.786, 9.761, 6.918], [3.699, 5.457, 9.57], [6.623, 9.384, 8.342], [3.448, 2.837, 9.087], [7.683, 5.137, 8.749], [4.61, 8.679, 11.973], [4.848, 4.446, 7.47], [6.923, 8.059, 5.993], [3.56, 4.6, 5.217], [10.317, 6.084, 9.528], [5.047, 4.516, 11.674], [0.083, 6.417, 7.981], [1.537, 10.332, 9.416], [8.781, 2.547, 7.942], [9.109, 6.556, 17.874], [2.575, 5.139, 11.875], [1.79, 9.49, 12.24], [8.967, 7.81, 12.6], [0.452, 0.403, 5.815], [0.85, 3.042, 11.995], [10.4, 6.648, 6.371], [6.131, 1.59, 6.495], [0.653, 4.81, 10.115], [5.339, 9.732, 16.161], [1.228, 3.154, 5.42], [1.088, 4.616, 11.681], [7.602, 1.926, 7.055], [0.953, 1.858, 6.381], [0.149, 7.293, 10.548], [5.069, 4.354, 5.864], [8.757, 5.794, 9.754], [5.068, 9.505, 10.649], [6.933, 2.489, 11.453], [2.431, 1.623, 6.99], [10.278, 2.245, 7.435], [0.421, 1.543, 11.606], [8.031, 1.475, 10.841], [3.51, 1.493, 8.183], [5.62, 2.829, 5.544], [5.017, 1.381, 7.649], [2.413, 7.634, 16.413], [6.56, 4.071, 11.315], [8.871, 6.285, 5.885], [3.938, 5.577, 11.171], [0.804, 1.142, 10.089], [7.275, 6.494, 6.226], [7.548, 5.005, 12.208], [10.388, 7.295, 12.153], [2.263, 4.556, 7.481], [8.531, 4.134, 7.81], [7.476, 0.005, 10.578], [10.399, 9.663, 6.747], [6.222, 5.468, 5.471], [3.064, 0.186, 8.992], [0.17, 5.683, 12.603], [7.186, 9.444, 6.807], [0.487, 3.64, 19.637], [4.057, 10.189, 23.771], [2.195, 1.199, 17.925], [9.25, 7.768, 19.554], [9.294, 2.543, 21.769], [7.554, 7.749, 23.725], [7.559, 10.192, 23.773], [5.805, 3.79, 23.353], [5.834, 2.386, 19.633], [7.556, 1.132, 22.248], [5.759, 1.452, 17.858], [7.596, 6.446, 20.054], [4.055, 2.496, 23.72], [0.527, 0.051, 17.146], [4.06, 6.377, 22.247], [9.307, 0.013, 21.959], [4.311, 6.482, 20.036], [4.054, 4.94, 23.779], [0.348, 6.569, 20.042], [2.3, 2.536, 21.768], [0.56, 4.936, 23.783], [9.302, 7.79, 21.768], [5.809, 0.014, 21.956], [0.378, 1.679, 15.784], [8.014, 1.534, 15.72], [6.441, 6.395, 14.21], [2.144, 2.379, 19.656], [9.544, 1.278, 17.959], [5.83, 4.257, 19.047], [5.809, 9.042, 23.345], [5.802, 2.54, 21.765], [4.225, 5.443, 18.216], [7.555, 4.941, 23.783], [9.435, 2.31, 19.711], [0.997, 7.145, 15.725], [0.55, 2.494, 23.724], [9.304, 3.791, 23.358], [5.74, 7.931, 19.626], [5.808, 5.261, 21.963], [7.558, 1.453, 20.101], [7.556, 6.38, 22.253], [2.296, 9.26, 16.845], [4.033, 1.628, 20.076], [2.31, 9.039, 23.346], [0.56, 6.374, 22.25], [0.287, 5.233, 14.919], [7.541, 8.932, 19.363], [2.316, 7.786, 21.761], [7.549, 2.498, 23.726], [4.064, 7.747, 23.719], [9.308, 5.264, 21.971], [4.056, 0.119, 17.343], [4.056, 1.128, 22.246], [5.684, 8.014, 15.153], [0.584, 1.146, 20.163], [4.768, 9.436, 18.845], [10.014, 9.024, 18.072], [0.565, 7.745, 23.717], [8.545, 3.698, 18.593], [2.308, 5.258, 21.96], [9.307, 9.043, 23.351], [4.115, 1.564, 15.871], [9.046, 6.286, 14.911], [0.558, 10.186, 23.776], [7.469, 5.37, 18.218], [7.585, 4.729, 14.373], [2.745, 4.082, 18.684], [2.305, 0.01, 21.957], [0.556, 1.126, 22.25], [2.306, 3.79, 23.353], [7.506, 8.374, 16.013], [5.809, 7.789, 21.761], [2.536, 6.582, 17.692], [0.937, 5.323, 18.614], [9.414, 7.821, 16.115], [9.206, 3.03, 16.631], [1.005, 8.237, 12.873], [5.76, 8.63, 13.136], [7.433, 4.323, 16.422], [9.403, 3.67, 14.592], [4.54, 4.26, 16.606], [2.497, 3.107, 16.043], [5.873, 6.723, 17.871], [9.919, 9.83, 15.556], [5.79, 2.762, 15.976], [6.257, 3.329, 14.212], [6.997, 7.858, 10.534], [7.491, 10.273, 17.414], [0.357, 4.435, 16.801], [9.5, 1.037, 14.542], [7.193, 7.115, 12.338], [3.783, 7.461, 15.571]]}, "structure_after_r2SCAN": {"cell_angstrom": [10.5, 10.5, 29.0], "elements": "O O O O O O Si O O O O Si O Si O O O O O O Si Si O O O Si O O Si Si O O Si O O O Si Si O O O Si O Si O Si O O O O O Si Si Si O O Si Si O Si O Si O Si O O O Si O O O Si O O O Hf O O O Hf Hf Hf O O O Hf Hf O O O O O O O O O O O Hf O O Hf O Hf O Hf O O Hf Hf O O Hf O O Hf Hf Hf O O O O O Hf Hf Hf O O O O O O Hf O O O Hf Hf O O Hf Hf O O O Sc Sc Sc O O O O O La O O Sc O O La O Sc Sc O", "tags": "10001101011011010100010001101011110100110100101110011000110110110010001012112222121121221212222111111221211221212112211222212111121221121112221211111111111111111111", "positions_angstrom": [[1.806, 4.003, 14.225], [0.661, 9.747, 8.193], [6.392, 0.08, 5.928], [7.056, 6.276, 7.818], [9.27, 1.259, 11.902], [6.636, 4.327, 9.649], [3.548, 4.322, 8.44], [1.062, 0.339, 12.606], [1.014, 5.761, 5.57], [1.752, 9.243, 10.608], [3.347, 9.334, 12.669], [2.032, 4.522, 5.869], [4.26, 7.028, 11.584], [6.565, 9.18, 9.968], [0.21, 8.219, 6.075], [8.674, 2.025, 9.466], [8.786, 9.761, 6.918], [3.688, 5.459, 9.558], [6.623, 9.384, 8.342], [3.448, 2.837, 9.087], [7.683, 5.137, 8.749], [4.626, 8.576, 11.994], [4.848, 4.446, 7.47], [6.923, 8.059, 5.993], [3.56, 4.6, 5.217], [10.32, 6.051, 9.524], [5.055, 4.448, 11.617], [0.083, 6.417, 7.981], [1.553, 10.29, 9.416], [8.781, 2.547, 7.942], [9.072, 6.114, 17.759], [2.581, 5.0, 11.851], [1.809, 9.4, 12.213], [8.958, 7.678, 12.63], [0.452, 0.403, 5.815], [0.777, 2.965, 11.92], [10.4, 6.648, 6.371], [6.131, 1.59, 6.495], [0.66, 4.768, 10.075], [5.304, 9.41, 15.98], [1.228, 3.154, 5.42], [1.083, 4.525, 11.64], [7.602, 1.926, 7.055], [0.953, 1.858, 6.381], [0.145, 7.247, 10.559], [5.069, 4.354, 5.864], [8.758, 5.774, 9.758], [5.094, 9.424, 10.684], [6.853, 2.345, 11.326], [2.431, 1.623, 6.99], [10.278, 2.245, 7.435], [0.385, 1.455, 11.587], [8.018, 1.37, 10.789], [3.51, 1.493, 8.183], [5.62, 2.829, 5.544], [5.017, 1.381, 7.649], [2.356, 7.225, 16.322], [6.54, 3.941, 11.234], [8.871, 6.285, 5.885], [3.926, 5.506, 11.162], [0.795, 1.077, 10.079], [7.275, 6.494, 6.226], [7.59, 4.8, 12.121], [10.387, 7.2, 12.165], [2.263, 4.556, 7.481], [8.531, 4.134, 7.81], [7.524, -0.124, 10.558], [10.399, 9.663, 6.747], [6.222, 5.468, 5.471], [3.064, 0.186, 8.992], [0.18, 5.585, 12.572], [7.186, 9.444, 6.807], [0.442, 3.192, 19.51], [4.014, 9.716, 23.625], [2.146, 0.798, 17.759], [9.217, 7.32, 19.424], [9.25, 2.069, 21.624], [7.51, 7.276, 23.58], [7.516, 9.719, 23.628], [5.762, 3.317, 23.208], [5.778, 1.958, 19.499], [7.513, 0.658, 22.102], [5.683, 1.078, 17.704], [7.543, 5.992, 19.918], [4.012, 2.023, 23.575], [0.473, -0.359, 17.022], [4.016, 5.903, 22.102], [9.263, -0.461, 21.814], [4.272, 6.038, 19.892], [4.011, 4.466, 23.633], [0.304, 6.115, 19.915], [2.256, 2.063, 21.622], [0.517, 4.463, 23.637], [9.258, 7.317, 21.622], [5.765, -0.46, 21.81], [0.302, 1.272, 15.643], [7.938, 1.151, 15.592], [6.406, 6.098, 14.079], [2.1, 1.934, 19.516], [9.496, 0.864, 17.814], [5.772, 3.825, 18.917], [5.766, 8.568, 23.2], [5.759, 2.066, 21.619], [4.17, 5.005, 18.082], [7.512, 4.468, 23.637], [9.391, 1.872, 19.571], [0.942, 6.762, 15.619], [0.507, 2.021, 23.578], [9.26, 3.318, 23.212], [5.715, 7.479, 19.483], [5.765, 4.787, 21.818], [7.502, 1.001, 19.931], [7.513, 5.906, 22.107], [2.249, 8.847, 16.742], [3.988, 1.158, 19.921], [2.267, 8.565, 23.2], [0.517, 5.9, 22.105], [0.215, 4.874, 14.826], [7.515, 8.478, 19.287], [2.272, 7.312, 21.615], [7.506, 2.025, 23.58], [4.02, 7.274, 23.573], [9.265, 4.791, 21.825], [4.006, -0.265, 17.185], [4.013, 0.654, 22.1], [5.64, 7.634, 15.139], [0.54, 0.694, 20.008], [4.831, 9.005, 18.628], [9.968, 8.61, 17.966], [0.522, 7.271, 23.572], [8.488, 3.265, 18.46], [2.265, 4.785, 21.815], [9.264, 8.57, 23.205], [4.048, 1.159, 15.706], [8.976, 5.944, 14.816], [0.515, 9.712, 23.631], [7.415, 4.934, 18.101], [7.532, 4.406, 14.272], [2.696, 3.639, 18.537], [2.261, -0.463, 21.811], [0.512, 0.653, 22.105], [2.263, 3.317, 23.208], [7.428, 7.954, 16.05], [5.766, 7.316, 21.615], [2.468, 6.153, 17.58], [0.88, 4.876, 18.488], [9.348, 7.44, 16.048], [9.145, 2.632, 16.492], [1.007, 8.161, 12.852], [5.772, 8.414, 13.144], [7.373, 3.93, 16.292], [9.334, 3.327, 14.463], [4.486, 3.838, 16.46], [2.435, 2.71, 15.91], [5.824, 6.283, 17.719], [9.841, 9.425, 15.453], [5.744, 2.344, 15.79], [6.213, 3.008, 14.047], [6.98, 7.744, 10.516], [7.416, 9.896, 17.391], [0.29, 4.02, 16.671], [9.42, 0.604, 14.434], [7.199, 6.921, 12.311], [3.74, 7.06, 15.5]]}, "run_times": ["melt and quench of 2 cells with the learned potential PET-MAD, 64 runs (164 atoms): 1,986 to 5,424 s each on 4 vCPUs (AMD EPYC, Intel Xeon).", "r²SCAN relaxation, 128 runs (164 atoms): 110 to 802 s each on 16 vCPUs (AMD EPYC, Intel Xeon).", "HSE06 single point, 4 runs (164 atoms): 373 to 626 s each on 16 vCPUs (AMD EPYC, Intel Xeon)."]}